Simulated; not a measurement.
{"formula": "Ca2RuO4", "space_group": "Pbca", "property": "magnetic ordering temperature, exchange couplings and magnons", "method": {"name": "r²SCAN fit to collinear orders' energies, with a classical Monte Carlo", "program": "The DFT code and UppASD 6.0.2", "known_error": "On insulators in our tests, it came within a quarter of the measured ordering temperature for 8 of 17, and was mostly too high."}, "notes": ["The couplings are from the energies of collinear orders, with the relaxed crystal held. 14 runs were made, in cells of up to 56 atoms. The k-meshes have 32 to 60 points.", "The magnons are from linear spin-wave theory without anisotropy.", "The Curie–Weiss temperature is much rougher than an ordering temperature, and can have the wrong sign where couplings compete.", "A coupling's neighbours are the number of such pairs that an atom of its first site has, on average.", "With the same couplings, quantum spins S would have mean-field and Curie–Weiss temperatures (S + 1)/S times as large as these classical ones.", "The remaining notes are on the crystal's structure and ground state.", "r²SCAN can choose the wrong magnetic order, or give one to a crystal that really has none."], "caution": "Some of these results are doubtful; see the notes after them.", "values": {"neel_temperature_K": 43, "mean_field_temperature_K": 62, "curie_weiss_temperature_K": -54, "model_keeps_the_order": true, "magnon_bandwidth_meV": 21, "fastest_magnon_speed_km_per_s": 8.0, "slowest_magnon_speed_km_per_s": 3.7, "mean_spins_with_what_they_induce_μB": {"Ru": 2.0}, "chief_couplings": [{"pair": "Ru–Ru", "distance_Å": 3.92, "neighbours": 4, "spins": "opposed", "J_meV": -3.25}, {"pair": "Ru–Ru", "distance_Å": 5.73, "neighbours": 2, "spins": "parallel", "J_meV": -0.47}, {"pair": "Ru–Ru", "distance_Å": 6.4, "neighbours": 4, "spins": "opposed", "J_meV": -0.5}, {"pair": "Ru–Ru", "distance_Å": 6.48, "neighbours": 4, "spins": "parallel", "J_meV": -0.2}, {"pair": "Ru–Ru", "distance_Å": 7.84, "neighbours": 2, "spins": "parallel", "J_meV": 1.38}]}, "measured": ["The measured magnetic order is antiferromagnetic, with no doubling of the cell, at 10 K, by resonant x-ray scattering, on a single crystal (Porter et al., arXiv:1807.00721, 2018).", "The measured Néel temperature is 113 K, from the magnetic susceptibility, on a single crystal (Fukazawa and Maeno, arXiv:cond-mat/0008331, 2000).", "A real order can be non-collinear, or repeat over a longer distance than any of the few arrangements that are calculated.", "Measured: Néel temperature 113 K.", "Measured: Néel temperature 110 K (A-centered mode, dominant in stoichiometric compound, neutron diffraction)."], "structure": {"cell": {"a": 5.356, "b": 5.728, "c": 11.631}, "sites": [["Ca", "8c", -0.0004, 0.0675, 0.3532], ["Ru", "4a", 0, 0, 0], ["O", "8c", 0.0754, 0.0248, 0.8357], ["O", "8c", 0.1897, 0.1965, 0.5295]], "relaxed_in": "r²SCAN", "starting_structure": "a measured one from the Crystallography Open Database"}, "ground_state": {"method": "r²SCAN", "program": "dft", "energy_above_hull_meV_per_atom": 21, "magnetic_order": "antiferromagnetic"}, "notes_on_the_results": {"notes": ["They are fitted to E = −Σ J e·e over pairs of unit vectors, so a positive J favours parallel spins. There are 6 couplings, out to 7.8 Å, which take in those of longer bonds. Of the couplings, 1 is too small to tell from none, and taken as none. The fit misses the energies by 0.20 meV per spin, where those energies span 15 meV per spin. So large a misfit could hide weak couplings that matter, so the results are rough.", "All of one atom's couplings add up to: Ru +16.0 meV. In such a sum each counts as positive where it favours this order. In the model, parallel spins lie 15 meV per spin above this order, with the structure held.", "In the model this order is stable against every small turn, so no spiral, canting or other order lies lower.", "The remaining notes are on the crystal's structure and ground state.", "Without a U, the gap in r²SCAN of a compound with moments on an open d shell can be several times too narrow.", "The ground state leaves out spin–orbit coupling, which is strong on Ru, and can change or remove the moments, and with them the order and any gap."]}, "run_times": {"this_property": ["r²SCAN single point, 14 runs (spin-polarised): from 19 s (28 atoms, 60 k-points) to 2.5 min (56 atoms, 45 k-points) on 16 vCPUs, summing to 15 min.", "UppASD, classical Heisenberg Monte Carlo temperature scan with the model's ground state and spin waves (4 spins and 32 couplings per cell, supercells of some thousands of spins): 26 s on 16 vCPUs (AMD EPYC).", "Together these used 4.1 vCPU-hours."]}}